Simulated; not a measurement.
{"formula": "As2Te3", "space_group": "C2/m", "property": "relaxed structure and ground state", "method": {"name": "rev-vdW-DF2", "program": "VASP 6.6.1", "in_general": "The crystal is relaxed with density functional theory in VASP, a plane-wave PAW code, using rev-vdW-DF2, a nonlocal van der Waals functional, with spin. DFT starts from a learned potential's guess (PET-MAD or PET-OMat) where that lies near the starting structure, and from the starting structure too where the guess goes far. A few collinear magnetic orders are tried wherever a moment survives, and the relaxation keeps the starting symmetry unless such an order lowers it. All this is at 0 K, for perfectly ordered crystals, without zero-point energy, spin–orbit coupling or a Hubbard U. VASP gives the energies, forces and stresses, and our own optimiser moves the atoms and the cell, with the stress corrected for the finite cutoff.", "as_run": ["These runs have the PAW file Te_sv_GW, which has Te's 4s, 4p and 4d shells in the valence, though most of our runs in VASP freeze those."], "caveats": ["Spin–orbit coupling, which is left out, may narrow or close this gap. In our tests on 257 tellurides, pooled over methods from PBE and r²SCAN to hybrids and G₀W₀, it took 0.2 eV off the gap in the median, and up to 0.6."]}, "structure": {"cell": {"a": 14.497, "b": 4.071, "c": 9.951, "beta": 95.73}, "sites": [["As", "4i", 0.1173, 0, 0.4434], ["As", "4i", 0.2978, 0, 0.8593], ["Te", "4i", 0.1255, 0, 0.9644], ["Te", "4i", 0.2804, 0, 0.3385], ["Te", "4i", 0.4674, 0, 0.7135]], "relaxed_in": "rev-vdW-DF2", "starting_structure": "a measured one from the Crystallography Open Database", "before_relaxation": {"space_group": "C2/m", "cell": {"a": 14.337, "b": 4.015, "c": 9.887, "beta": 95.06}, "sites": [["As", "4i", 0.1129, 0, 0.4404], ["As", "4i", 0.299, 0, 0.8592], ["Te", "4i", 0.1253, 0, 0.9637], ["Te", "4i", 0.278, 0, 0.3406], ["Te", "4i", 0.4711, 0, 0.7116]]}}, "values": {"volume_Å3_per_atom": 29.21, "density_g_per_cm3": 6.06, "formation_energy_eV_per_atom": -0.011, "band_gap_eV": 0.41, "least_direct_gap_eV": 0.47, "magnetic_order": "none"}, "measured": ["Measured at 300 K: a = 14.337 Å, b = 4.015 Å, c = 9.887 Å and β = 95.06° (Morin et al., Inorganic Chemistry 54, 9936, 2015; COD 9017478). The relaxed volume is 3.1% larger. In the measured cell, the relaxed fractional coordinates put every atom within 0.07 Å of its measured place."], "notes_on_the_results": {"notes": ["Relaxed As₂Te₃: space group C2/m, 10 atoms in the primitive cell, 29.21 Å³ per atom, 6.06 g/cm³", "Neighbours: As1 has 3 Te (1 at 2.68 and 2 at 2.78 Å). As2 has 6 Te (1 at 2.80, 2 at 2.84 and 3 at 2.98 Å). Te1 has 3 As (1 at 2.80 and 2 at 2.84 Å). Te2 has 3 As (1 at 2.68 and 2 at 2.98 Å). Te3 has 3 As (2 at 2.78 and 1 at 2.98 Å).", "The strongest bonds, judged by their lengths, form chains, and the shortest contact between those is As–Te at 3.23 Å.", "DFT ends in this structure both from the starting structure and from a learned potential's guess.", "Formation energy: −0.011 eV per atom, from grey As (space group R-3m) and trigonal Te (space group P3_121).", "Magnetism: no moments survive from a start with parallel spins.", "Band gap (rev-vdW-DF2): 0.41 eV, indirect, from a point near k = (0.04, 0, 0.28) to the zone-boundary point k = (1, 0, −0.5). The least direct gap is 0.47 eV, at a point near k = (0.07, 0, 0.27). Spin–orbit coupling, which is left out, may narrow or close this gap. In our tests on 257 tellurides, pooled over methods from PBE and r²SCAN to hybrids and G₀W₀, it took 0.2 eV off the gap in the median, and up to 0.6. Here k is in the reciprocal axes of the conventional cell.", "These runs have the PAW file Te_sv_GW, which has Te's 4s, 4p and 4d shells in the valence, though most of our runs in VASP freeze those."]}, "run_times": {"this_calculation": ["VASP, rev-vdW-DF2 single point, 2 runs (10 atoms, 25 k-points, spin-polarised, light settings): 84 s to 2.3 min each on 16 vCPUs.", "The learned potential PET-OMat, finite-difference Hessian to precondition DFT's relaxation, 5 runs (10 atoms): 9 to 18 s each on 4 vCPUs, summing to 59 s.", "VASP, rev-vdW-DF2 relaxation, 5 runs (10 atoms): from 8.8 min (40 k-points, 3 steps) to 47 min (40 k-points, 9 steps) on 16 vCPUs, summing to 1.9 h.", "VASP, rev-vdW-DF2 single point with band energies (10 atoms, 80 k-points, bands at 329 k-points): 30 min on 16 vCPUs (AMD EPYC).", "Together these used 39 vCPU-hours."]}}